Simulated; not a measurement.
{"formula": "Ba2Ni2Zn", "space_group": "C2/m", "property": "magnetic ground state among collinear orders", "method": {"name": "r²SCAN+rVV10", "program": "dft", "known_error": "On metals of V to Ni other than oxides and halides in our tests, it told rightly whether a magnet has a net moment or is an antiferromagnet in 82 of 96, made strong magnets' net moments 14% too large on average, and gave moments to 13 of 22 that have no magnetic order. Its competing phases and elements may have used any of our builds. Put on one zero, their energies agreed within 0.13 meV per atom in nine of ten, but about one magnetic run in fifty ended in another state."}, "notes": ["The moments are spins alone, and a site's is that within a sphere whose radius is about 0.4 of its atom's shortest bond."], "caution": "Some of these results are doubtful; see the notes after them.", "structure": {"cell": {"a": 7.312, "b": 4.234, "c": 9.72, "beta": 109.36}, "sites": [["Ba", "4i", 0.2134, 0, 0.7227], ["Ni", "4i", 0.348, 0, 0.0334], ["Zn", "2a", 0, 0, 0]], "relaxed_in": "r²SCAN+rVV10", "starting_structure": "a calculated one from the Alexandria database"}, "values": {"magnetic_order": "antiferromagnetic", "kind_of_order_is_decided_in_this_method": true, "net_moment_μB_per_formula_unit": 0.0, "site_moments_μB": {"Ba": [0.02, -0.02], "Ni": [0.03, -0.03]}, "list_of_orders": [{"order": "the ground state's order (spins opposed in 1/3 of the Ni–Ni pairs at 2.52 Å, 1/3 of the Ba–Ni pairs at 3.29 Å, 2/3 of the Ba–Ba pairs at 4.22 Å and 1/3 at 5.63 Å)", "energy_meV_per_magnetic_atom": -11.5}, {"order": "spins opposed in none of the Ba–Ba pairs at 4.22 Å and all at 5.63 Å", "energy_meV_per_magnetic_atom": -5.4}, {"order": "spins opposed in 2/3 of the Ba–Ba pairs at 4.22 Å and 2/3 at 5.63 Å", "energy_meV_per_magnetic_atom": -5.1}, {"order": "parallel spins", "energy_meV_per_magnetic_atom": 0}]}, "ground_state": {"method": "r²SCAN+rVV10", "program": "dft", "energy_above_hull_meV_per_atom": null}, "notes_on_the_results": {"notes": ["By their coarse meshes of k-points, the list's energies can be several meV off.", "The crystal's relaxation began in space group R-3m with 5 atoms in the primitive cell, and didn't keep that symmetry.", "Spins are opposed in 1/3 of the Ni–Ni pairs at 2.52 Å. Each spin is spread over several atoms or lies between them. The spin density's absolute value adds up to 0.76 μB per formula unit, and the moments within atomic spheres, without their signs, to 0.09. The state that counts as parallel spins has a net moment of 0.99 μB per formula unit. DFT often gives a metal weak moments that the real one lacks, so this one's may not be real.", "This is the lowest state found from 12 collinear starts. The list's distances and energies, per Ni, are from rougher runs with fewer k-points, on the structure relaxed from parallel spins. With the two compared states relaxed and with the full k-points, this state lies 24 meV per Ni below parallel spins. Most of the moment lies outside the spheres of the atoms that count as magnetic, so these energies aren't couplings between those atoms' spins. The list leaves out the starts that lost their opposed spins, or that were compared only on other k-points, and some higher states. On the structure relaxed from parallel spins, this order lies 8.4 meV per Ni below them with the full k-points, and 8.8 below them with a finer mesh.", "This order ends lower than in the list, after a relaxation that strains the crystal by up to 9.2% and shifts atoms by up to 0.47 Å.", "A start with parallel spins that is relaxed from this order's structure ends 11.0 meV per Ni above it. So the larger difference holds a change of structure, and isn't only a coupling of the spins."]}}